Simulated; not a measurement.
{"formula": "Fe2Se", "space_group": "Cmcm", "property": "Bader charges", "method": {"name": "r²SCAN+rVV10, with Bader's analysis of the density", "program": "our DFT code", "known_error": "In our tests on over 100 crystals, our DFT code's and VASP's mean charges of an element differed by 0.01 e in the median, and by about 0.3 e at most, in perchlorates, where our DFT code's match a calculation with all the electrons."}, "notes": ["Sites are numbered by element in the order of the structure's list, and are given only where an element's atoms differ by 0.05 e or more.", "A Bader charge is not an oxidation state: in a salt it's usually smaller, and in an alloy it also counts how the atoms share the space.", "Our own script averages the atoms' charges, and gives any maximum of the density on a bond between two like atoms of a non-metal or metalloid to those atoms.", "Electrons between the atoms, as in an electride, count as an atom's unless the density has a maximum there.", "The remaining notes are on the crystal's structure and ground state.", "r²SCAN+rVV10 can give a metal moments that are too large, or that the real one lacks, and can choose the wrong order.", "r²SCAN puts the magnetic metals Cr, Fe and Co too low in energy beside many of their compounds, so this crystal's energy above the hull may be too high."], "caution": "The crystal's structure or ground state is in some doubt; see the notes after the results.", "values": {"mean_charges_e": {"Fe": 0.29, "Se": -0.58}, "charges_of_unlike_sites_e": {"Fe1": 0.4, "Fe2": 0.19}, "mean_basin_volumes_Å3": {"Fe": 12.0, "Se": 26.2}}, "structure": {"cell": {"a": 3.867, "b": 16.202, "c": 3.213}, "sites": [["Fe", "4c", 0, 0.0654, 0.25], ["Fe", "4c", 0, 0.4427, 0.25], ["Se", "4c", 0, 0.6666, 0.25]], "relaxed_in": "r²SCAN+rVV10", "starting_structure": "a calculated one from the Alexandria database"}, "ground_state": {"method": "r²SCAN+rVV10", "program": "our DFT code", "energy_above_hull_meV_per_atom": 123, "magnetic_order": "antiferromagnetic", "kind_of_order_is_decided_in_this_method": false}, "notes_on_the_results": {"notes": ["The remaining notes are on the crystal's structure and ground state.", "The magnetic order is undecided, since the lowest states are too close to rank with confidence."]}, "run_times": {"this_property": ["Our DFT code, r²SCAN+rVV10 single point with Bader charges (12 atoms, 440 k-points, spin-polarised): 75 s on 16 vCPUs (AMD EPYC)."]}}